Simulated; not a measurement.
{"step": "Si3H8* → SiH3SiH2SiH2* + H*", "covered_by": "N(CH3)2*, 5 in the cell, or 4.0 a nm²", "face": "tetragonal MoSi₂(112)", "about": "Part of a network of reactions for the thermal atomic layer deposition of MoSi2 on itself. The slab was cut from the crystal at rev-vdW-DF2's lattice (a = 3.215, c = 7.867 Å), and is 8.3 Å thick, with its lowest 57% of atoms held and Si outermost. In rev-vdW-DF2 it had the lowest surface energy of 19 endings of 9 low-index faces that aren't polar, each in its smallest cell, at chemical potentials midway between those of the film's equilibria with its two neighbouring solids. In rev-vdW-DF2's tests of this slab with Cl, CO and an adatom, a finer k-mesh than the energies' moved an energy of adsorption by up to 0.02 eV (1.8%), a wider cell (where the site was the same) by 0.03 eV (2.3%), and more held layers by 0.09 eV (7.4%), where the percentages are of those energies' mean size. Its outer atoms shift off their symmetric places, in patterns that lie within 0.02 eV a cell of one another. The film is taken to be this form of the crystal, though it may grow in another, or be amorphous.", "method": "Plane-wave PAW DFT in our DFT code. rev-vdW-DF2 made the structures and vibrations, from starts that learned potentials proposed, and r²SCAN+rVV10, optB88-vdW and RPBE are single points on those structures. optB88-vdW is close kin to rev-vdW-DF2, so their agreement shows little. RPBE has no dispersion, so it binds large fragments too weakly, to the slab and to each other. A star marks what is adsorbed. Energies are electronic, with no zero-point energy unless they say so. PET-MAD ran with D3 dispersion. The slab is Mo24Si60, with its lowest 48 atoms held, in a cell of 1.24 nm² by 30 Å, with a dipole correction. Its k-mesh is 2×2 shifted for structures and 3×3 for energies, which are extrapolated from a Gaussian smearing of 0.2 eV. Each energy had a search for lower electronic states. rev-vdW-DF2's also tested for a magnet, and the other methods have spin only where it found one. In a bond or a structure the slab's atoms are marked (s) and the layer's (l), and z is from the slab's highest atom under the layer alone. Atoms count as bonded within 1.22 times the sum of their covalent radii plus 0.1 Å, and hollows of different stacking aren't told apart. Wavenumbers are with the slab held still, so by the reduced mass the stretch of a bond to one of its atoms is too low, by up to about half where that atom is much the lighter. The layer is held still too, so the stretch of a heavy atom's bond to one of its light atoms can be several times too low. The layer's copies are spectators, and whatever the equation names is added to them. Every structure has that same count, which stay whole on the slab but are arranged anew, and its energy is taken against the layer alone, as its own search arranged it, which needn't be the lowest way. What is added can squeeze the spectators into the rest of a small cell, which can cost more than on a wide face at this coverage. Only a metal atom that is added, bare or in a complex, may bond to spectators, and not if one of its ligands is their like. Any other bond to one counts as another species, and so as another step. Whether such a layer would form, or last at a process's temperature, isn't tested here. Each reactant and product is at its lowest found, in a cell of its own with the whole layer. But Si3H8* was sought by landing the free molecule, so a lower form may lie behind a barrier. A path may pass through such a form, and the values still count from the given one.", "the_layer_alone_in_rev-vdW-DF2": {"copies_by_their_bonds": {"N to 1 Si": 5}}, "search": "The learned potential PET-MAD began 18 scans and 40 guesses with the bonds half made, tried tops in 96 further arrangements of the spectators, and refined the lowest. DFT tried 1 of its lowest paths, and a lower one may exist. Moves between sites, of the spectators too, are taken to be faster than the step.", "known_errors": ["Against 15 barriers of small molecules on Ru, Rh, Ir and NiAl, derived from measurements (three are those of functionals that match molecular beams, one of them RPBE), the mean absolute error was 0.41 eV (46% of the mean size) in rev-vdW-DF2, 0.50 (55%) in r²SCAN+rVV10, 0.35 (39%) in optB88-vdW and 0.16 (18%) in RPBE. On average rev-vdW-DF2 put the 7 from the gas 0.56 eV (77%) too low, the 5 splittings on the surface 0.29 eV (31%) too low and the 3 recombinations 0.28 eV (22%) too high. In rev-vdW-DF2, 29 differences between them of over 0.2 eV (0.87 on average) were 58% off, and 86% had the right sign. So rev-vdW-DF2 missed our pass mark (0.2 eV and 25%, with differences under 50% off and 85% right in sign). RPBE met it. Trends between faces are barely tested. No measured case had a halogen, a precursor or a large ligand, or was on Mo or a silicide.", "That check is of clean faces. Among spectators only two values were checked, water's binding among O on Ru and CO's barrier to burning among O on Rh (with 0.44 of a layer, against the measured 0.5), and the mean absolute error was 0.18 eV (20% of the mean size) in rev-vdW-DF2, 0.33 (37%) in r²SCAN+rVV10, 0.18 (21%) in optB88-vdW and 0.27 (30%) in RPBE. These are too few for a pass.", "A lower arrangement may exist. A fragment that is no step's reactant has seldom had such a start.", "Of 161 random states and tops on covered faces, a search twice as long from another seed found one lower by over 0.1 eV for 29 (18%), by 1.12 eV at most, and only a higher one for 25. It found one for 1 of the 2 that had none.", "In 14 random cases with no spin in the narrower cells, VASP's r²SCAN+rVV10 gave the saddles' heights over their two ends within 0.008 eV of this program's on average (1.0% of their mean size), and 0.04 eV at worst."], "outcome": "The top is a saddle that was converged on DFT's forces, with a negative curvature along its mode. DFT relaxations from its two sides gave the structures before and after it. Those could stop at 0.05 eV/Å, so either may be a shelf and no true minimum.", "top_above_the_reactants_eV": {"covered": {"rev-vdW-DF2": 0.84, "r²SCAN+rVV10": 0.83, "optB88-vdW": 0.93, "RPBE": 1.47, "range": "0.64 eV, 63% of their mean size (0.10 eV without RPBE)"}, "clean": {"rev-vdW-DF2": 0.3, "r²SCAN+rVV10": 0.32, "optB88-vdW": 0.39, "RPBE": 0.46}}, "top_above_the_free_molecule_eV": {"covered": {"rev-vdW-DF2": 0.4, "r²SCAN+rVV10": 0.35, "optB88-vdW": 0.32, "RPBE": 1.82, "range": "1.50 eV, 208% of their mean size (0.08 eV without RPBE)", "signs": "agree"}, "clean": {"rev-vdW-DF2": -0.24, "r²SCAN+rVV10": -0.21, "optB88-vdW": -0.25, "RPBE": 0.74}}, "top_above_the_products_eV": {"covered": {"rev-vdW-DF2": 1.29, "r²SCAN+rVV10": 1.33, "optB88-vdW": 1.37, "RPBE": 1.39, "range": "0.10 eV, 7% of their mean size (0.08 eV without RPBE)"}, "clean": {"rev-vdW-DF2": 1.46, "r²SCAN+rVV10": 1.65, "optB88-vdW": 1.53, "RPBE": 1.6}}, "reaction_energy_eV": {"covered": {"rev-vdW-DF2": -0.45, "r²SCAN+rVV10": -0.5, "optB88-vdW": -0.44, "RPBE": 0.08, "range": "0.58 eV, 158% of their mean size (0.06 eV without RPBE)", "signs": "differ, but only by RPBE's"}, "clean": {"rev-vdW-DF2": -1.16, "r²SCAN+rVV10": -1.33, "optB88-vdW": -1.14, "RPBE": -1.14}}, "rise_of_the_top_from_the_clean_face_eV": {"rev-vdW-DF2": 0.64, "r²SCAN+rVV10": 0.56, "optB88-vdW": 0.57, "RPBE": 1.08, "range": "0.52 eV, 73% of their mean size (0.08 eV without RPBE)", "signs": "agree"}, "rates": {"about": "By transition-state theory, at kT/h over the highest in free energy of the top and the two sides, with no tunnelling, diffusion or count of equivalent paths. Where two fragments meet, a constant is per site, and is to be multiplied by both coverages. The adsorbate's atoms vibrate harmonically on a rigid slab, with imaginary modes and those under 50 cm⁻¹ raised to that, which understates the entropy of what is loosely bound. They leave out the layer's own vibrations and the entropy of its arrangements.", "°C": [200, 300, 400], "forward": {"rev-vdW-DF2_zero_point_change_to_the_top_eV": -0.08, "rev-vdW-DF2_prefactor_over_the_top_at_300_°C_per_s": "1.0e+12", "log10_rate_constant_per_s": {"rev-vdW-DF2": [3.9, 5.3, 6.3], "r²SCAN+rVV10": [4.0, 5.5, 6.5], "optB88-vdW": [2.9, 4.5, 5.7], "RPBE": [-2.9, -0.2, 1.6], "range": [6.9, 5.7, 4.9], "range_without_RPBE": [1.1, 1.0, 0.8]}}, "backward": {"rev-vdW-DF2_zero_point_change_to_the_top_eV": -0.07, "rev-vdW-DF2_prefactor_over_the_top_at_300_°C_per_s": "1.5e+13", "log10_rate_constant_per_s": {"rev-vdW-DF2": [0.1, 2.5, 4.1], "r²SCAN+rVV10": [-0.3, 2.1, 3.8], "optB88-vdW": [-0.7, 1.8, 3.5], "RPBE": [-0.9, 1.6, 3.4], "range": [1.0, 0.9, 0.7], "range_without_RPBE": [0.8, 0.7, 0.6]}}, "from_the_gas": {"about": "Of an ideal gas that is trapped at every collision, and then either leaves or takes this step, on 15 sites a nm². It assumes a free way to where the path begins, which may be a ready hole in the layer, so the real chance may be orders of magnitude lower.", "collisions_per_site_and_s_at_10_Pa": [8400.0, 7600.0, 7000.0], "log10_chance_per_collision_if_the_way_in_is_free": {"rev-vdW-DF2": [-8.8, -8.0, -7.4], "r²SCAN+rVV10": [-8.4, -7.6, -7.0], "optB88-vdW": [-8.0, -7.3, -6.8], "RPBE": [-24.0, -20.5, -18.0], "range": [16.0, 13.2, 11.2], "range_without_RPBE": [0.8, 0.7, 0.6]}}}, "in_rev-vdW-DF2": {"apart": {"Si3H8*": "it lies clear of the slab", "H*": "H to 1 Si", "SiH3SiH2SiH2*": "Si to 1 Si"}, "along_the_path": {"before": {"eV_against_the_top_on_the_structures_mesh": -0.75, "parting_Si1–H4_Å": 1.5, "bonded": "it lies clear of the slab"}, "top": {"eV_against_the_top_on_the_structures_mesh": 0.0, "parting_Si1–H4_Å": 1.99, "bonded": "Si to 1 Si; H to 1 Si"}, "after": {"eV_against_the_top_on_the_structures_mesh": -0.84, "parting_Si1–H4_Å": 4.23, "bonded": "Si to 1 Si; H to 2 Si"}}, "at_the_top": {"bonds_to_the_slab_Å": {"Si1–Si(s)": [2.56], "H4–Si(s)": [1.58]}, "own_bonds_Å": {"Si1–H2": 1.5, "Si1–H3": 1.5, "Si1–Si5": 2.36, "Si5–H6": 1.5, "Si5–H7": 1.5, "Si5–Si8": 2.35, "Si8–H9": 1.5, "Si8–H10": 1.5, "Si8–H11": 1.5}, "bader_charge_e": -0.48, "bader_charges_e": {"Si1": 1.49, "Si5": 1.25, "Si8": 1.88}, "work_function_eV": {"the_layer_alone": 3.76, "with_it": 3.96}, "wavenumbers_cm-1": "425i 37 46 78 86 109 123 161 201 348 366 378 428 469 480 492 603 628 700 707 819 850 904 918 922 1666 2088 2117 2126 2131 2137 2142 2148", "to_the_nearest_spectators_Å": ["H3–H(l) 1.91", "H4–H(l) 2.53", "Si1–H(l) 2.85"], "structure_Å": "Si1 0.00 0.00 1.99; H2 -0.37 -1.44 2.22; H3 1.47 0.18 1.78; H4 -1.61 1.02 1.42; Si5 -0.58 0.90 4.10; H6 -1.82 0.21 4.58; H7 -0.88 2.37 4.11; Si8 1.16 0.41 5.60; H9 2.37 1.23 5.27; H10 1.53 -1.03 5.46; H11 0.80 0.66 7.02; Si(s) -1.10 1.02 -0.08; H(l) 3.33 0.42 2.13; H(l) -2.73 3.25 1.83; H(l) -2.65 -1.01 1.82"}}, "notes": ["The two faces' tops are bound in unlike ways, so their difference includes a change of path.", "In RPBE the reactant lies above the free molecule at this structure, so barriers and rates from that state mean little there."], "run_times": ["a search for a fragment's layers with the learned potential PET-MAD (165 atoms): 3,953 s on 16 vCPUs (AMD EPYC).", "anneals by molecular dynamics, and relaxations with a learned potential, and not DFT (129 atoms): 100 s on one shared H100.", "relaxations with a learned potential, and not DFT (129 atoms): 2 s on one shared H100.", "rev-vdW-DF2 relaxation of a slab in our DFT code, 5 runs (129 atoms): 160 to 266 s each on 16 vCPUs (AMD EPYC).", "rev-vdW-DF2 single point on a slab in our DFT code, with a search for lower electronic states, 4 runs (129 to 140 atoms): 21 to 335 s each on 16 vCPUs (AMD EPYC).", "a search for a fragment's poses with the learned potential PET-MAD (95 atoms): 628 s on 16 vCPUs (AMD EPYC).", "a search for a step's saddles with the learned potential PET-MAD, 2 runs (95 to 140 atoms): 1,623 to 2,289 s each on 16 vCPUs (AMD EPYC).", "a search for a fragment's poses among spectators with the learned potential PET-MAD (140 atoms): 833 s on 16 vCPUs (AMD EPYC).", "rev-vdW-DF2 search for a saddle and its ends in our DFT code, with the learned potential PET-MAD choosing the steps (140 atoms): 911 s on 16 vCPUs (AMD EPYC).", "r²SCAN+rVV10 single point on a slab in our DFT code, with a search for lower electronic states, 2 runs (129 to 140 atoms): 206 to 344 s each on 16 vCPUs (Intel Xeon).", "optB88-vdW single point on a slab in our DFT code, with a search for lower electronic states, 2 runs (129 to 140 atoms): 61 to 72 s each on 16 vCPUs (AMD EPYC).", "RPBE single point on a slab in our DFT code, with a search for lower electronic states, 2 runs (129 to 140 atoms): 71 to 116 s each on 16 vCPUs (Intel Xeon).", "rev-vdW-DF2 force constants of an adsorbate by finite differences in our DFT code, 2 runs (140 atoms): 442 to 532 s each on 16 vCPUs (AMD EPYC)."]}